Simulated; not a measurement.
{"formula": "Sc6Ru5Pd", "space_group": "Immm", "property": "Bader charges", "method": {"name": "r²SCAN, with Bader's analysis of the density", "program": "our DFT code", "known_error": "In our tests on over 100 crystals, our DFT code's and VASP's mean charges of an element differed by 0.01 e in the median, and by about 0.3 e at most, in perchlorates, where our DFT code's match a calculation with all the electrons."}, "notes": ["A Bader charge is not an oxidation state: in a salt it's usually smaller, and in an alloy it also counts how the atoms share the space.", "Our own script averages the atoms' charges, and gives any maximum of the density on a bond between two like atoms of a non-metal or metalloid to those atoms.", "Electrons between the atoms, as in an electride, count as an atom's unless the density has a maximum there."], "values": {"mean_charges_e": {"Sc": 1.5, "Ru": -1.52, "Pd": -1.38}, "mean_basin_volumes_Å3": {"Sc": 10.1, "Ru": 22.9, "Pd": 22.5}}, "structure": {"cell": {"a": 4.535, "b": 6.423, "c": 13.564}, "sites": [["Sc", "4g", 0, 0.2414, 0], ["Sc", "8l", 0, 0.2545, 0.3303], ["Ru", "2b", 0, 0.5, 0.5], ["Ru", "4i", 0, 0, 0.1667], ["Ru", "4j", 0.5, 0, 0.3352], ["Pd", "2c", 0.5, 0.5, 0]], "relaxed_in": "r²SCAN", "starting_structure": "a calculated one from the Alexandria database"}, "ground_state": {"method": "r²SCAN", "program": "our DFT code", "energy_above_hull_meV_per_atom": 0, "magnetic_order": "none"}, "run_times": {"this_property": ["Our DFT code, r²SCAN single point with Bader charges (12 atoms, 480 k-points): 16 s on 16 vCPUs (AMD EPYC)."]}}